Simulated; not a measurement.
{"formula": "Sc2RuSi2", "space_group": "C2/m", "property": "band gap", "method": {"name": "HSE06, without phonons or spin–orbit coupling", "program": "dft", "known_error": "In our tests HSE06 closed several narrow gaps, of up to 0.3 eV, and an optical one of 0.75 eV. A zero can also be false where the real crystal has a lower symmetry."}, "values": {"band_gap_eV": 0.0}, "structure": {"cell": {"a": 10.064, "b": 4.072, "c": 9.494, "beta": 118.14}, "sites": [["Sc", "4i", 0.0038, 0, 0.1759], ["Sc", "4i", 0.1824, 0, 0.608], ["Ru", "4i", 0.27, 0, 0.1289], ["Si", "4i", 0.36, 0, 0.9358], ["Si", "4i", 0.4888, 0, 0.622]], "relaxed_in": "r²SCAN", "starting_structure": "a calculated one from the Materials Project"}, "ground_state": {"method": "r²SCAN", "program": "dft", "energy_above_hull_meV_per_atom": 2, "band_gap_eV": 0.0, "magnetic_order": "none"}, "run_times": {"this_property": ["HSE06 single point with band energies (10 atoms, 100 k-points, bands at 9 k-points): 93 s on 16 vCPUs (AMD EPYC)."]}}